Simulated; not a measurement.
{"formula": "Pr3GeO5(PO4)", "space_group": "P2_1/c", "property": "band gap under pressure", "method": {"name": "r²SCAN, from cells of slightly less and more volume with the shape and atoms relaxed, at 0 K", "program": "our DFT code", "known_error": "In our tests of r²SCAN on nine mostly stiff crystals without moments, the gap's dE/d ln V was on average 1.0 eV from the measured one and its dE/dP 7 meV per GPa, though a soft crystal's error per GPa can be many times that; none of those tests used our PAW files with 4f in the core."}, "notes": ["With 4f held in the core, the band edges are those of the other electrons, and the real crystal may have a 4f level between them.", "The remaining notes are on the crystal's structure and ground state.", "Pr is calculated as trivalent, with its 4f electrons held in the core, so their moment and levels are left out. Its PAW file is pslibrary's, regenerated with an added f projector that was set by agreement with VASP.", "Pr's filled 4f level can really lie above the anions' bands, and narrow the gap greatly.", "The gap in r²SCAN is usually too narrow, unless a real 4f level lies inside it."], "values": {"gap_slope_with_pressure_meV_per_GPa": 47.2, "gap_slope_with_log_volume_eV": -4.96, "least_direct_gap_slope_with_log_volume_eV": -4.31, "hydrostatic_bulk_modulus_GPa": 105}, "structure": {"cell": {"a": 7.088, "b": 12.533, "c": 9.818, "beta": 116.48}, "sites": [["Pr", "4e", 0.0358, 0.1335, 0.3691], ["Pr", "4e", 0.3625, 0.6105, 0.8749], ["Pr", "4e", 0.3864, 0.1293, 0.1433], ["Ge", "4e", 0.1937, 0.1036, 0.7345], ["P", "4e", 0.2245, 0.665, 0.525], ["O", "4e", -0.0001, 0.1613, 0.1058], ["O", "4e", 0.0623, 0.5748, 0.9145], ["O", "4e", 0.1668, 0.1749, 0.8762], ["O", "4e", 0.2491, 0.746, 0.6526], ["O", "4e", 0.2829, 0.5567, 0.6073], ["O", "4e", 0.291, 0.5264, 0.2785], ["O", "4e", 0.3124, 0.1733, 0.6351], ["O", "4e", 0.3698, 0.0788, 0.3756], ["O", "4e", 0.376, 0.7024, 0.4617]], "relaxed_in": "r²SCAN", "starting_structure": "a measured one from the Crystallography Open Database"}, "ground_state": {"method": "r²SCAN", "program": "our DFT code", "energy_above_hull_meV_per_atom": 0, "band_gap_eV": 5.41, "magnetic_order_without_4f_moments": "none"}, "notes_on_the_results": {"notes": ["With 2% less and more volume (steps of 0.02 in ln V), and the shape and atoms relaxed, the pressure changes by +2.14 and −2.06 GPa, which is a bulk modulus of 105 GPa. Each 1% of volume changes a by 0.29%, b by 0.31% and c by 0.19%, and the angles too.", "The r²SCAN gap changes by +99 meV when squeezed and by −99 meV when stretched, so dE/d ln V is −4.96 eV and dE/dP is 47.2 meV per GPa.", "The least direct gap changes by +83 meV when squeezed and by −89 meV when stretched, so its dE/d ln V is −4.31 eV and its dE/dP is 41.0 meV per GPa."]}, "run_times": {"this_property": ["Our DFT code, r²SCAN relaxation in a fixed cell, 9 runs (56 atoms, 48 k-points): from 29 s (4 steps) to 2.6 min (6 steps) on 16 vCPUs, summing to 13 min.", "Our DFT code, r²SCAN single point with band energies, 3 runs (56 atoms, 12 k-points, bands at 24 k-points): 31 to 44 s each on 16 vCPUs (Intel Xeon), summing to 1.9 min.", "Together these used 4.0 vCPU-hours."]}}